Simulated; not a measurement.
{"material": "GaN with Ca on 8.33% of the cation sites and Zr on 8.33% of the cation sites, as a (0001) film at -2% biaxial strain", "wanted": "its permittivity, stiffness and piezoelectric constants", "series": ["GaN with 4 X on cation sites and 4 Zr on cation sites, in a cell of 48 formula units, as a film at -2% strain: the element X changes", "GaN with 4 Ca on cation sites and 4 X on cation sites, in a cell of 48 formula units, as a film at -2% strain: the element X changes", "GaN with 4 Ca on cation sites and 4 Zr on cation sites, in a cell of 48 formula units, as a film: the strain changes", "GaN with n Ca on cation sites and n Zr on cation sites, in a cell of 48 formula units, as a film at -2% strain: the number n changes"], "method": "Plane-wave PAW DFT in our DFT code, at 0 K, in a neutral periodic cell of 48 formula units, Ga40Ca4Zr4N48, with a smooth cutoff centred at 570 eV (510 in HSE06). Structures were searched with the learned potential PET-MAD, and relaxed on the forces of r²SCAN+rVV10. The cations are in one fixed quasi-random arrangement. The film is a bulk cell with no surfaces, whose plane is held at this strain from the same composition's stress-free wurtzite phase (positive is tensile). Its height is free. Values in r²SCAN, PBEsol and LDA are each relaxed again in that functional, on its own lattice. Gaps are between the last filled and the first empty level on four k-points that include Γ, after a search for lower electronic states, and HSE06's are on the r²SCAN+rVV10 structures. Optical permittivities and Born charges are by perturbation theory, on k-points that our DFT code refines. The ions' harmonic response, the stiffness and the Berry phases are by finite differences on a shifted 2×2×2 k-mesh.", "definitions": "Permittivities are relative and at fixed strain, stiffnesses are at fixed field, and piezoelectric constants are the proper ones. All are those of one domain, with no part from moving walls, hopping defects or a change of phase. Axis 3 is c, from a cation to the anion that it bonds along c, and the tensors are averaged about it. d33f = e33/C33 and e31f = e31 − e33·C13/C33 are a clamped film's, kt² = e33²/(e33² + ε₀·ε33·C33), and the sound speed is the longitudinal one at open circuit. Stiffnesses are the slopes of the stress in the strained state, and C13 is that of σ3. The effective polar frequency is that at which one vibration with all the Born charges' strength would give the ions' part of the permittivity. The shifts are means along axis 3, for a field or a strain along it, and linearity is tested only there. Coordinations are Hoppe's effective ones.", "known_errors": ["Mean errors of r²SCAN+rVV10 against measurements at room temperature, with marks that were set beforehand: undoped wurtzites' stiffness, 5% on 15 values (mark 10%); undoped wurtzites' piezoelectric constants, 17% on 6 values (mark 20%); undoped wurtzites' static permittivity, 8% on 5 values (mark 15%); d33 in wurtzite alloys other than AlScN, 57% on 4 values (mark 30%), which misses; their gain in d33, 37% on 6 changes with doping (mark 50%); wurtzites' optical permittivity, 12% on 11 values (mark 10%) and 37% on 5 changes with doping (mark 50%), which misses.", "For GaN alone, the sizes were off by these amounts: static permittivity +0 to +1% (2 values); stiffness −2 to +5% (5 values); optical permittivity +1% (1 value).", "Most alloys' measured values are films' or resonators', and laboratories differ by up to about half, so that error may not all be the method's. Strained films, GaN's piezoelectric constants and hosts other than AlN, GaN and ZnO weren't checked against measurements.", "Against denser k-meshes, in three alloys, the semilocal permittivities, stiffnesses and e33 moved by 0.2% at most, and the shears' e by under 2%.", "In 8 polar cells VASP, along our DFT code's patterns of shifts, differed on average by 12.6% in the ions' part of ε33, 1.2% in e33 and 0.3% in C33.", "In 12 nitride alloys, the standard deviation between two or three quasi-random arrangements was 0 to 8% in e33, 1 to 12% in d33f and 0 to 5% in ε33."], "phases": {"wurtzite": {"static_permittivity_33": {"r²SCAN+rVV10": 12.17, "r²SCAN": 12.3, "PBEsol": 12.94, "LDA": 12.46}, "static_permittivity_11": {"r²SCAN+rVV10": 10.17, "r²SCAN": 10.21, "PBEsol": 10.79, "LDA": 10.46}, "optical_permittivity_33": {"r²SCAN+rVV10": 5.92, "r²SCAN": 5.9, "PBEsol": 6.46, "LDA": 6.31}, "optical_permittivity_11": {"r²SCAN+rVV10": 5.64, "r²SCAN": 5.62, "PBEsol": 6.15, "LDA": 6.01}, "e33_C_per_m2": {"r²SCAN+rVV10": 0.75, "r²SCAN": 0.69, "PBEsol": 0.73, "LDA": 0.8}, "e31_C_per_m2": {"r²SCAN+rVV10": -0.62, "r²SCAN": -0.59, "PBEsol": -0.6, "LDA": -0.64}, "e15_C_per_m2": {"r²SCAN+rVV10": -0.47, "r²SCAN": -0.43, "PBEsol": -0.44, "LDA": -0.47}, "d33f_pm_per_V": {"r²SCAN+rVV10": 2.24, "r²SCAN": 2.08, "PBEsol": 2.3, "LDA": 2.37}, "e31f_C_per_m2": {"r²SCAN+rVV10": -0.88, "r²SCAN": -0.83, "PBEsol": -0.86, "LDA": -0.93}, "thickness_coupling_kt2_percent": {"r²SCAN+rVV10": 1.5, "r²SCAN": 1.3, "PBEsol": 1.4, "LDA": 1.7}, "C33_GPa": {"r²SCAN+rVV10": 335, "r²SCAN": 331, "PBEsol": 317, "LDA": 337}, "C11_GPa": {"r²SCAN+rVV10": 318, "r²SCAN": 317, "PBEsol": 302, "LDA": 319}, "C12_GPa": {"r²SCAN+rVV10": 155, "r²SCAN": 151, "PBEsol": 147, "LDA": 158}, "C13_GPa": {"r²SCAN+rVV10": 118, "r²SCAN": 114, "PBEsol": 113, "LDA": 123}, "C44_GPa": {"r²SCAN+rVV10": 70, "r²SCAN": 72, "PBEsol": 67, "LDA": 70}, "sound_speed_along_c_km_per_s": {"r²SCAN+rVV10": 7.61, "r²SCAN": 7.59, "PBEsol": 7.41, "LDA": 7.56}, "gap_eV": {"r²SCAN+rVV10": 2.16, "r²SCAN": 2.16, "PBEsol": 1.71, "LDA": 1.9, "HSE06": 3.04}, "lattice_constants_A": {"r²SCAN+rVV10": [3.201, 5.304], "r²SCAN": [3.208, 5.314], "PBEsol": [3.204, 5.31], "LDA": [3.174, 5.263]}, "what_explains_them_in_r²SCAN+rVV10": {"c_over_a": 1.657, "mean_u": 0.3752, "least_and_most_buckling_of_a_column_A": [0.37, 0.76], "volume_per_cation_site_A3": 23.53, "density_g_per_cm3": 5.862, "by_element": {"Ga": {"coordination": 3.9, "bond_A": 1.937, "bader_charge_e": 1.65, "born_charge_11_33_e": [2.64, 2.79], "shift_against_N_pm_per_MV_per_cm": 0.26, "shift_against_N_pm_per_percent_of_strain": 0.6}, "Ca": {"coordination": 4.0, "bond_A": 2.246, "bader_charge_e": 1.45, "born_charge_11_33_e": [2.22, 2.38], "shift_against_N_pm_per_MV_per_cm": 0.29, "shift_against_N_pm_per_percent_of_strain": 2.64}, "Zr": {"coordination": 4.0, "bond_A": 2.061, "bader_charge_e": 2.3, "born_charge_11_33_e": [3.92, 4.29], "shift_against_N_pm_per_MV_per_cm": 0.4, "shift_against_N_pm_per_percent_of_strain": 1.78}, "N": {"coordination": 3.8, "bond_A": 1.953, "bader_charge_e": -1.69, "born_charge_11_33_e": [-2.71, -2.88]}}, "mean_stress_in_the_plane_GPa": -7.4, "effective_polar_frequency_11_33_per_cm": [544, 493], "ions'_part_of_the_permittivity_33": {"linear": 6.25, "between fields of ±1 MV/cm": 6.25}, "with_the_ions_clamped": {"e33_C_per_m2": -0.94, "C33_GPa": 428}, "ions'_part_of_e33_C_per_m2": {"linear": 1.69, "between strains of ±0.5%": 1.69}}}}, "changes": {"from": "GaN with Ca on 8.33% of the cation sites and Zr on 8.33% of the cation sites, as a (0001) film at 0% biaxial strain", "the wurtzite phase's static permittivity along c": {"r²SCAN+rVV10": -0.44, "r²SCAN": -0.43, "PBEsol": -0.51, "LDA": -0.48, "methods_agree_on_the_sign": "yes"}, "the wurtzite phase's e33, in C/m²": {"r²SCAN+rVV10": -0.39, "r²SCAN": -0.38, "PBEsol": -0.39, "LDA": -0.4, "methods_agree_on_the_sign": "yes"}, "the wurtzite phase's d33 with its plane clamped, in pm/V": {"r²SCAN+rVV10": -1.59, "r²SCAN": -1.57, "PBEsol": -1.71, "LDA": -1.67, "methods_agree_on_the_sign": "yes"}, "the wurtzite phase's thickness coupling kt², in %": {"r²SCAN+rVV10": -2.3, "r²SCAN": -2.0, "PBEsol": -2.2, "LDA": -2.4, "methods_agree_on_the_sign": "yes"}, "the wurtzite phase's C33, in GPa": {"r²SCAN+rVV10": 39, "r²SCAN": 37, "PBEsol": 37, "LDA": 40, "methods_agree_on_the_sign": "yes"}}, "r²SCAN+rVV10_structure_of_the_wurtzite_phase": {"cell_A": [[9.602, 0.0, 0.0], [0.0, 11.087, 0.0], [0.0, 0.0, 10.607]], "fractional_positions": {"Ga": "0.9987 0.0000 0.9981; 0.1642 0.2466 0.9956; 0.0007 0.1627 0.2491; 0.1610 0.4062 0.2510; 0.9989 0.9989 0.5010; 0.1613 0.2497 0.5004; 0.9976 0.1655 0.7482; 0.1645 0.4107 0.7475; 0.0061 0.5020 0.9939; 0.1564 0.7565 0.0028; 0.9994 0.6711 0.2558; 0.1608 0.9257 0.2513; 0.9954 0.5017 0.5088; 0.1599 0.7567 0.5008; 0.0000 0.6676 0.7472; 0.1599 0.9172 0.7525; 0.3305 0.9976 0.9963; 0.5001 0.2529 0.0021; 0.3310 0.1712 0.2443; 0.5049 0.4040 0.2511; 0.5034 0.2458 0.4953; 0.3316 0.1584 0.7516; 0.3282 0.4912 0.0141; 0.5017 0.7509 0.9986; 0.5030 0.9289 0.2560; 0.5047 0.7542 0.5051; 0.4979 0.9151 0.7488; 0.8320 0.2519 0.9903; 0.6684 0.1606 0.2547; 0.6716 0.9969 0.5031; 0.8347 0.2463 0.5041; 0.6659 0.1645 0.7420; 0.8367 0.4174 0.7521; 0.6656 0.5010 0.9956; 0.8399 0.7507 0.9927; 0.8372 0.9227 0.2556; 0.6755 0.5001 0.5104; 0.8377 0.7526 0.5074; 0.6723 0.6704 0.7474; 0.8391 0.9153 0.7481", "Ca": "0.3351 0.0111 0.5003; 0.5024 0.4016 0.7543; 0.3299 0.6674 0.7702; 0.6650 0.0052 0.9910", "Zr": "0.3267 0.6721 0.2260; 0.3309 0.4951 0.4843; 0.8399 0.4128 0.2488; 0.6714 0.6750 0.2541", "N": "0.9973 0.0033 0.1838; 0.1604 0.2477 0.1803; 0.9982 0.1651 0.4348; 0.1437 0.4128 0.4324; 0.9987 0.0039 0.6848; 0.1644 0.2452 0.6868; 0.9975 0.1664 0.9340; 0.1680 0.4138 0.9365; 0.0110 0.5074 0.1817; 0.1484 0.7625 0.1875; 0.9968 0.6631 0.4384; 0.1481 0.9120 0.4282; 0.0016 0.4989 0.6916; 0.1489 0.7593 0.6801; 0.0040 0.6642 0.9340; 0.1630 0.9177 0.9407; 0.3322 0.0025 0.1885; 0.5058 0.2430 0.1869; 0.3299 0.2017 0.4202; 0.5220 0.4139 0.4355; 0.3270 0.9939 0.7090; 0.4953 0.2182 0.6700; 0.3341 0.1680 0.9400; 0.4955 0.4219 0.9662; 0.3324 0.4842 0.2080; 0.5057 0.7656 0.1847; 0.3332 0.6782 0.4296; 0.5204 0.9085 0.4329; 0.3153 0.4896 0.6678; 0.5161 0.7547 0.6824; 0.3270 0.6623 0.9960; 0.4780 0.9025 0.9294; 0.6717 0.9997 0.2025; 0.8331 0.2416 0.1803; 0.6719 0.1645 0.4383; 0.8357 0.4142 0.4431; 0.6714 0.9967 0.6910; 0.8342 0.2521 0.6866; 0.6632 0.1966 0.9201; 0.8372 0.4216 0.9417; 0.6636 0.4999 0.1862; 0.8433 0.7566 0.1823; 0.6729 0.6643 0.4461; 0.8362 0.9146 0.4404; 0.6857 0.5085 0.6879; 0.8372 0.7506 0.6885; 0.6683 0.6675 0.9396; 0.8535 0.9069 0.9275"}}, "run_times": ["one phase's search with PET-MAD, and its r²SCAN+rVV10 relaxations in our DFT code, 2 runs (96 atoms): 117 to 131 s each on 8 vCPUs (AMD EPYC).", "one phase's r²SCAN+rVV10 relaxations in our DFT code as a clamped film, with starts and steps from PET-MAD (96 atoms): 216 s on 8 vCPUs (AMD EPYC).", "r²SCAN+rVV10 relaxations and responses to fields and strains, for 1 phase, in our DFT code (96 atoms): 125 s on one H100.", "the phases relaxed again in r²SCAN, in our DFT code, with steps from PET-MAD (96 atoms): 106 s on 8 vCPUs (Intel Xeon).", "r²SCAN relaxations and responses to fields and strains, for 1 phase, in our DFT code (96 atoms): 1,872 s on 16 vCPUs (AMD EPYC).", "the phases relaxed again in PBEsol, in our DFT code, with steps from PET-MAD (96 atoms): 104 s on 8 vCPUs (Intel Xeon).", "PBEsol relaxations and responses to fields and strains, for 1 phase, in our DFT code (96 atoms): 2,137 s on 16 vCPUs (Intel Xeon).", "the phases relaxed again in LDA, in our DFT code, with steps from PET-MAD (96 atoms): 272 s on 8 vCPUs (Intel Xeon).", "LDA relaxations and responses to fields and strains, for 1 phase, in our DFT code (96 atoms): 1,818 s on 16 vCPUs (Intel Xeon).", "HSE06 single points in our DFT code, with a search for lower electronic states (96 atoms): 383 s on 16 vCPUs (Intel Xeon)."]}